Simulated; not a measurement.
{"formula": "Ca2Zn5Si3", "space_group": "P4mm", "property": "orbital make-up of the electronic states", "method": {"name": "r²SCAN, with Löwdin's projections of the states", "program": "our DFT code", "known_error": "In our tests on 61 crystals, our DFT code and VASP agreed within 0.05 eV on a centre and 1 point on a share nine times in ten, but another choice of orbitals often changes a share by 10 to 60% of itself, and typically moves a centre by 0.1 eV, or by 0.3 for an early metal's d and 0.7 for a metal's p."}, "notes": ["Our DFT code projects the states on free atoms' orbitals, made orthogonal by Löwdin's method, and our own script averages over energy, so counts and shares are approximate.", "A shell's centre is the mean energy of the middle 80% of its filled states, over all its element's atoms, and its marks are the means around their 10% and 90% points. Its count includes its share of the bonds, so a formally empty shell has one too.", "In our tests against measurement (in arXiv:1505.05245 and arXiv:2007.11150), r²SCAN put the d states of Zn and Cd 1.6 to 3.2 eV too high.", "Energies are from the Fermi level, and states are counted down to −17 eV. A shell may have gaps between its marks, so its centre is a mean and needn't be a level. Weight in a distant band can pull a mark far out, and the centre too.", "Densities of states are of both spins, and are converged to about 5%, except beside narrow peaks and in dips. Those at the Fermi level are averaged over about 0.1 eV, so beside a steep edge they take in its tail.", "The rest of the states lies in shells that aren't named, such as most elements' outer s, or in no orbital, as between the atoms. Most metals' empty p shells aren't projected on, so their neighbours' counts and shares take in part of that weight.", "The empty d shell of Ca is projected on for the shares, and not for the counts.", "The d shell of Ca is wide enough to take in part of the neighbours' states, so its weight at the Fermi level can be too high."], "values": {"filled_shells": {"Zn 3d": {"electrons_per_atom": 10.0, "centre_eV": -7.78, "lower_mark_eV": -8.2, "upper_mark_eV": -7.2}, "Si 3p": {"electrons_per_atom": 4.0, "centre_eV": -3.3, "lower_mark_eV": -7.2, "upper_mark_eV": -1.0}}, "states_at_the_fermi_level_per_eV_per_atom": 0.21, "mean_states_per_eV_per_atom_in_ranges_from_the_fermi_level": {"−1.5 to 0 eV": 0.29, "−0.3 to 0 eV": 0.22, "0 to 0.3 eV": 0.21, "0 to 1.5 eV": 0.24}, "shares_at_the_fermi_level_percent": {"Si 3p": 41, "Ca 3d": 23, "Zn 3d": 2, "the rest": 34}, "states_at_the_fermi_level_per_eV_per_atom_of_its_element": {"Ca 3d": 0.24, "Zn 3d": 0.01, "Si 3p": 0.29}}, "structure": {"cell": {"a": 4.11, "c": 10.561}, "sites": [["Ca", "1a", 0, 0, 0], ["Ca", "1b", 0.5, 0.5, 0.5044], ["Zn", "1a", 0, 0, 0.3891], ["Zn", "2c", 0.5, 0, 0.2487], ["Zn", "2c", 0.5, 0, 0.7531], ["Si", "1a", 0, 0, 0.6161], ["Si", "1b", 0.5, 0.5, 0.1124], ["Si", "1b", 0.5, 0.5, 0.8899]], "relaxed_in": "r²SCAN", "starting_structure": "a guess, made by putting other elements into another crystal's structure, and relaxing or resizing it with learned potentials"}, "ground_state": {"method": "r²SCAN", "program": "our DFT code", "energy_above_hull_meV_per_atom": 0, "magnetic_order": "none"}, "notes_on_the_results": {"notes": ["Within 1.5 eV of the Fermi level the density of states, per eV and atom and averaged over about 0.1 eV, is highest (0.47) at +1.45 eV. Within 1.5 eV of the Fermi level it is lowest (0.10) at +0.50 eV."]}, "run_times": {"this_property": ["Our DFT code, r²SCAN single point with density of states, 2 runs (10 atoms, 324 k-points, 1,792-point k-mesh for the density of states): 22 to 26 s each on 16 vCPUs (AMD EPYC).", "Of these, the runs added for the analysis of the shells (methods run: r²SCAN) used 5.9 vCPU-minutes.", "Of these, the runs added for the analysis of the Fermi level (methods run: r²SCAN) used 6.9 vCPU-minutes.", "A calculation may also rest on runs that weren't added for it."]}}